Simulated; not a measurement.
{"formula": "LaHfSn3", "space_group": "P6_3/mmc", "property": "electric field gradients and quadrupole couplings", "method": {"name": "r²SCAN", "program": "dft", "known_error": "In our tests on 74 crystals, 83 quadrupole couplings of various elements lay typically 10% from the measured ones, and within 25% four times in five, though small ones can be far off."}, "notes": ["The gradients are for atoms at rest. Vzz is the tensor's principal value of largest size. A coupling is the size of eQVzz/h, for the isotope's tabulated quadrupole moment Q (Stone, IAEA, INDC(NDS)-0833, 2021).", "Spin–orbit coupling is left out, which can move the gradients at and beside Hf and Sn. In our tests it moved some heavy elements' by next to nothing, and Bi's in Bi₂Se₃ by over half."], "caution": "Some of these results are doubtful; see the notes after them.", "values": {"sites": {"La": {"Vzz_1e21_V_per_m2": -0.63, "asymmetry": 0.0, "Vzz_axis": "along c", "isotope": "139La", "quadrupole_coupling_size_MHz": 3.13, "highest_NQR_line_MHz": 0.67}, "Hf": {"Vzz_1e21_V_per_m2": -19.2, "asymmetry": 0.0, "isotope": "177Hf", "quadrupole_coupling_size_MHz": 1562, "highest_NQR_line_MHz": 335}, "Sn": {"Vzz_1e21_V_per_m2": 6.82, "asymmetry": 1.0}}}, "structure": {"cell": {"a": 7.035, "c": 6.356}, "sites": [["La", "2c", "1/3", "2/3", 0.25], ["Hf", "2a", 0, 0, 0], ["Sn", "6h", 0.8037, 0.6074, 0.25]], "relaxed_in": "r²SCAN", "starting_structure": "a calculated one from the Alexandria database"}, "ground_state": {"method": "r²SCAN", "program": "dft", "energy_above_hull_meV_per_atom": 33, "magnetic_order": "none"}, "notes_on_the_results": {"notes": ["At Hf and Sn, a coarser mesh of k-points may change the gradient by up to a quarter, or by 0.04 × 10²¹ V/m² where it is small.", "Where the asymmetry is near 1, Vzz's sign and axis say little."]}, "run_times": {"this_property": ["r²SCAN single point with electric field gradients (10 atoms, 1,872 k-points): 20 s on 16 vCPUs (Intel Xeon).", "r²SCAN single point with electric field gradients (10 atoms, 810 k-points): 24 s on 4 vCPUs (AMD EPYC).", "Together these used 6.9 vCPU-minutes."]}}